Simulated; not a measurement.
{"formula": "CoO", "space_group": "I4/mmm", "property": "the elastic constants, and the bulk, shear and Young's moduli", "method": {"name": "small strains, starting from the crystal as relaxed in MS2", "program": "VASP 6.6.1", "run_in": "MS2", "as_run": ["VASP strained the relaxed crystal, in MS2."], "by_quantity": ["bulk modulus: MS2, Hill's mean", "elastic constant C₁₁, elastic constant C₁₂, elastic constant C₁₃, elastic constant C₃₃, elastic constant C₄₄, elastic constant C₆₆: MS2; in the listed cell's axes, as a mean over any domains of the calculated I4/mmm structure"], "in_general": "The cell is strained slightly along each independent direction, its atoms are relaxed, and the elastic constants are read from the stresses, in the ground state's own method and magnetic order. The moduli are Hill's means for a dense polycrystal at 0 K. They say how a perfect crystal gives at first, and nothing of when it yields or breaks. Our DFT code, VASP or ABINIT gives the forces and stresses, and our own scripts fit the constants to them. Outside our DFT code they also relax the atoms, and they correct VASP's stress for its cutoff.", "caveats": ["The ground state's runs didn't search the filling of the open d or f shell, so a state of lower energy, perhaps with a gap, may have been missed.", "In our tests on magnetic metals, MS2's runs in VASP on one structure settled in states up to 0.17 eV per atom apart."]}, "notes": ["VASP strained the relaxed crystal, in MS2."], "structure": {"cell": {"a": 2.909, "c": 4.481}, "sites": [["Co", "2a", 0, 0, 0], ["O", "2b", 0, 0, 0.5]], "relaxed_in": "MS2", "starting_structure": "a measured one from the Crystallography Open Database"}, "values": {"bulk_modulus_in_GPa": 163, "shear_modulus_in_GPa": 60, "Young's_modulus_in_GPa": 160}, "notes_on_the_results": {"notes": ["Elastic constants in GPa (atoms relaxed under strains of about 2%, x along a and y in the plane of a and b): C₁₁ = 328, C₁₂ = 143, C₁₃ = 108, C₃₃ = 177, C₄₄ = 46.9, C₆₆ = 59.8.", "A polycrystal, by Hill's mean: bulk modulus 163 GPa, shear modulus 59.7 GPa, Young's modulus 160 GPa, Poisson's ratio 0.34."]}, "run_times": {"this_calculation": ["The learned potential PET-OMat, finite-difference Hessian to precondition DFT's relaxation, 5 runs (4 atoms): 1 s each on 4 vCPUs (AMD EPYC), summing to 5 s.", "VASP, MS2 relaxation in a fixed cell for the elastic constants, 5 runs (4 atoms, 10,625 k-points, spin-polarised, 1 step): 5.3 to 38 min each on 32 vCPUs, summing to 1.7 h.", "Together these used 53 vCPU-hours."]}}